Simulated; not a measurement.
{"material": "NbGe₂ on ZnS(110)", "family": "semiconductors under one contact", "design": {"semiconductor": "ZnS", "face": "(110)", "contact": "NbGe2"}, "name": "NbGe₂ on ZnS(110)", "semiconductor": "ZnS", "semiconductor_face": "(110)", "contact": "NbGe2", "contact_structure": "CrSi₂ type", "contact_space_group": "P6_222", "spin": "none, so any magnetic order is left out", "terminating_element": null, "segregated_element": null, "method": "Periodic cells of alternating semiconductor and contact, each with two interfaces and its own orientation of the contact, which takes the strain. The learned potential PET-MAD chose each cell's endings and arrangement. Our DFT code then relaxed all but the semiconductor's middle in r²SCAN (PAW, 480 eV). A barrier joins r²SCAN's Fermi level to the bulk's HSE06 band edges through the electrostatic potential in that middle, with spin–orbit coupling in the valence edge. It and the interface energy are means of the cell's two interfaces. The interface energy is against the bulk semiconductor and the strained contact, whose strain energy is the learned potential's, at the chemical potentials given, which are in the middle of any range that is left free, and against the pure element for any added atoms. That with no reservoir has each cell at the potentials that favour it least, of those that the two crystals allow. A relaxation has settled once its forces are under 0.12 eV/Å and the next step promises under 0.03 eV, or once they are under 0.35 eV/Å and two steps have gained under 0.03 eV.", "check_against_measurements": {"summary": "The calculated electron barriers were compared with 84 published values, for cleanly laid metals and a few silicides on 16 semiconductors, and their difference between two semiconductors under one contact was 0.42 eV off (root mean square), or 0.38 eV without two partly finished cases. Diamond, SiC, GaN and ZnO were then set aside, as their barriers had been 0.6 to 1.2 eV off in separate checks of changing the contact, and on the other eleven it was 0.30 eV off, against 0.58 eV for predicting none, with barriers that were 0.16 eV too low on average, and nearly 0.4 eV on ZnS, ZnTe and CdTe. The difference between two contacts on one III–V crystal was worse than predicting none, and so was that between two nitrides or other such compounds on Si or Ge. On Ge, counting a later comparison, six of the seven contacts that were calculated under 0.35 eV measure 0.49 to 0.60. The ordered alloys, InAs, GaSb, AlSb, AlP, BP, BAs, BeTe, CdSe, the polar faces of CdS, compound contacts on any of these but Si and Ge, hole barriers, interface energies and the effect of changing the face are unchecked.", "properties": {"electron barrier": {"bar": "missed, with an error in a change of 0.42 eV, against a bar of 0.40 and 1.50 for predicting no change, once two partly finished cases are counted", "least_change_taken_as_resolved": "0.45 eV"}}, "failed": {"a barrier's change between two contacts on one III–V crystal": "an error in a change of 0.22 eV, against a bar of 0.40 and 0.17 for predicting no change", "a barrier's change between two nitrides or other such compounds on Si or Ge": "an error in a change of 0.36 eV, against a bar of 0.40 and 0.26 for predicting no change"}}, "notes": ["with one cell, the barrier is that of the arrangement found, and another search could give a different one", "every interface is clean and at 0 K; the search lets the outer 3 to 4 Å of each crystal mix, which for a reactive metal can take up most or all of the contact, as that may be only 11 Å thick", "the search is short and can miss the lowest arrangement, and the barriers have no image lowering or band bending", "the k-mesh is shifted to leave out the zone's centre, so states at a band's very edge aren't sampled; a negative barrier means that the Fermi level lies in the band, and its size is rough", "VASP supplied the band edges' small steps from the k-mesh to the true extrema, and the spin–orbit shift"], "caution": "Some of these results are doubtful; see the notes after them.", "electron_barrier_eV": 1.66, "hole_barrier_eV": 1.7, "hse06_band_gap_eV": 3.36, "interface_energy_J_per_m2": 1.02, "interface_energy_with_no_reservoir_J_per_m2": 1.69, "values_are": "means over the cells", "cells_without_a_result": 0, "barrier_standard_error_eV": 0.37, "barrier_standard_error_is": "from the difference between a cell's two interfaces", "chemical_potentials_against_the_elements_eV": {"Zn": -0.98, "S": -0.98, "Nb": -0.49, "Ge": -0.25}, "cells": [{"contact_face": "(10-10)", "contact_strains_percent": [-2.6, -6.3], "area_angstrom2": 61.6, "formula": "Ge31Nb18S41Zn37", "electron_barrier_eV": 1.66, "hole_barrier_eV": 1.7, "interface_energy_J_per_m2": 1.02, "rough_electron_barriers_at_the_semiconductors_upper_and_lower_faces_from_the_field_in_its_middle_eV": [2.03, 1.3], "k_mesh": [4, 4, 1], "largest_force_eV_per_angstrom": 0.067, "relaxation_settled": true, "thickest_mixed_layer_angstrom": 0.0, "contact_atoms": 49, "contact_atoms_over_3.6_angstrom_from_the_semiconductors": 32, "structure_from_the_learned_potential": {"lattice_angstrom": [[3.81, 5.388, 0.0], [-7.62, 5.388, 0.0], [-3.822, 1.014, 37.81]], "species": ["Nb", "Nb", "Ge", "Ge", "Ge", "Ge", "Ge", "Ge", "Nb", "Nb", "Nb", "Nb", "Ge", "S", "S", "S", "S", "S", "Zn", "Zn", "Zn", "S", "Zn", "Zn", "Zn", "S", "S", "Zn", "S", "Zn", "Zn", "S", "S", "S", "S", "S", "Zn", "Zn", "Zn", "S", "S", "S", "Zn", "Zn", "Zn", "S", "S", "S", "Zn", "Zn", "Zn", "S", "S", "S", "Zn", "Zn", "Zn", "S", "S", "S", "Zn", "Zn", "Zn", "S", "S", "S", "Zn", "Zn", "Zn", "S", "S", "S", "Zn", "Zn", "Zn", "S", "S", "S", "Zn", "Zn", "Zn", "Zn", "S", "Zn", "Zn", "S", "S", "S", "Zn", "S", "S", "Nb", "Nb", "Ge", "Ge", "Ge", "Ge", "Ge", "Ge", "Nb", "Nb", "Nb", "Nb", "Ge", "Ge", "Ge", "Ge", "Ge", "Ge", "Nb", "Nb", "Ge", "Ge", "Ge", "Ge", "Ge", "Ge", "Nb", "Nb", "Nb", "Nb", "Ge", "Ge", "Ge", "Ge", "Ge", "Ge"], "cartesian_positions_angstrom": [[-1.988, 3.897, -16.359], [-5.797, 6.606, -16.278], [1.498, 6.765, -15.654], [-1.664, 6.393, -15.651], [-2.22, 9.569, -15.31], [2.038, 3.619, -15.254], [-3.75, 5.187, -14.758], [-0.248, 2.627, -14.727], [-0.316, 8.047, -14.12], [-3.487, 7.691, -14.083], [3.342, 5.497, -14.073], [0.135, 5.142, -14.026], [-5.808, 6.571, -13.467], [1.562, 6.73, -12.811], [-1.74, 6.493, -12.768], [-3.824, 9.464, -11.779], [0.049, 4.014, -11.57], [-3.85, 4.099, -11.539], [-5.664, 8.101, -11.443], [-1.868, 8.201, -11.169], [-1.928, 2.89, -11.119], [-5.713, 6.736, -9.584], [0.01, 5.388, -9.63], [-3.805, 10.778, -9.629], [-3.823, 5.384, -9.565], [1.921, 6.716, -9.426], [-1.921, 6.723, -9.416], [-5.725, 8.08, -7.64], [-3.808, 9.43, -7.704], [-1.892, 2.698, -7.542], [-1.901, 8.085, -7.541], [0.002, 4.054, -7.675], [-3.809, 4.042, -7.639], [-1.904, 6.717, -5.686], [-5.72, 6.738, -5.741], [-1.9, 1.326, -5.689], [-3.816, 5.383, -5.711], [-7.616, 5.368, -5.734], [0.004, 5.369, -5.722], [-3.81, 4.041, -3.81], [-3.81, 9.429, -3.81], [0.0, 4.041, -3.81], [-1.905, 8.082, -3.81], [-5.715, 8.082, -3.81], [-1.905, 2.694, -3.81], [-1.905, 6.735, -1.905], [-5.715, 6.735, -1.905], [-1.905, 1.347, -1.905], [-3.81, 5.388, -1.905], [-3.81, 10.776, -1.905], [0.0, 5.388, -1.905], [-3.81, 4.041, 0.0], [-3.81, 9.429, 0.0], [0.0, 4.041, 0.0], [-1.905, 8.082, 0.0], [-5.715, 8.082, 0.0], [-1.905, 2.694, 0.0], [-1.905, 6.735, 1.905], [-5.715, 6.735, 1.905], [-1.905, 1.347, 1.905], [-3.81, 5.388, 1.905], [-7.62, 5.388, 1.905], [0.0, 5.388, 1.905], [-3.81, 4.041, 3.81], [-3.81, 9.429, 3.81], [0.0, 4.041, 3.81], [-1.905, 8.082, 3.81], [-5.715, 8.082, 3.81], [-1.905, 2.694, 3.81], [-1.92, 6.744, 5.739], [-5.7, 6.72, 5.669], [-1.902, 1.377, 5.781], [-3.793, 5.364, 5.73], [-7.627, 5.414, 5.682], [-0.009, 5.408, 5.725], [-3.833, 3.962, 7.598], [-3.797, 9.464, 7.57], [0.018, 4.065, 7.639], [-5.689, 8.144, 7.497], [-1.892, 2.71, 7.753], [-1.938, 7.987, 7.759], [3.743, 5.571, 9.353], [-5.638, 6.664, 9.298], [-3.681, 5.327, 9.443], [-0.032, 5.467, 9.525], [-1.922, 6.722, 9.687], [1.881, 6.867, 9.831], [-3.728, 9.494, 11.098], [-5.526, 8.038, 11.072], [0.113, 3.873, 11.313], [-3.894, 3.843, 11.33], [-1.927, 2.483, 12.359], [-5.803, 4.718, 12.578], [1.225, 5.307, 13.124], [-5.41, 7.234, 13.375], [-2.421, 7.803, 13.47], [-1.608, 4.703, 13.517], [-0.159, 0.905, 13.831], [-3.867, 3.543, 14.078], [-4.295, 9.182, 14.961], [-0.448, 6.474, 14.98], [0.3, 3.371, 14.984], [-3.571, 6.046, 15.019], [-1.97, 2.219, 15.604], [-5.847, 4.913, 15.62], [-1.662, 4.659, 16.413], [-5.485, 7.343, 16.383], [-2.328, 7.872, 16.376], [1.484, 5.19, 16.366], [-3.912, 3.572, 17.145], [-0.096, 0.875, 17.118], [-3.61, 6.059, 17.832], [0.223, 3.36, 17.818], [-0.396, 6.481, 17.836], [-4.213, 9.166, 17.818], [-5.816, 4.92, 18.564], [-1.991, 2.225, 18.55], [-2.333, 7.8, 19.331], [1.462, 5.11, 19.31], [-5.482, 7.43, 19.326], [-1.649, 4.728, 19.314], [-3.886, 3.528, 20.148], [-0.114, 0.916, 20.152], [-3.568, 5.989, 20.779], [0.224, 3.406, 20.884], [-4.255, 9.228, 20.794], [-0.41, 6.425, 20.89]]}, "structure_relaxed_in_r2scan": {"lattice_angstrom": [[3.81, 5.388, 0.0], [-7.62, 5.388, 0.0], [-3.827, 1.021, 37.856]], "species": ["Nb", "Nb", "Ge", "Ge", "Ge", "Ge", "Ge", "Ge", "Nb", "Nb", "Nb", "Nb", "Ge", "S", "S", "S", "S", "S", "Zn", "Zn", "Zn", "S", "Zn", "Zn", "Zn", "S", "S", "Zn", "S", "Zn", "Zn", "S", "S", "S", "S", "S", "Zn", "Zn", "Zn", "S", "S", "S", "Zn", "Zn", "Zn", "S", "S", "S", "Zn", "Zn", "Zn", "S", "S", "S", "Zn", "Zn", "Zn", "S", "S", "S", "Zn", "Zn", "Zn", "S", "S", "S", "Zn", "Zn", "Zn", "S", "S", "S", "Zn", "Zn", "Zn", "S", "S", "S", "Zn", "Zn", "Zn", "Zn", "S", "Zn", "Zn", "S", "S", "S", "Zn", "S", "S", "Nb", "Nb", "Ge", "Ge", "Ge", "Ge", "Ge", "Ge", "Nb", "Nb", "Nb", "Nb", "Ge", "Ge", "Ge", "Ge", "Ge", "Ge", "Nb", "Nb", "Ge", "Ge", "Ge", "Ge", "Ge", "Ge", "Nb", "Nb", "Nb", "Nb", "Ge", "Ge", "Ge", "Ge", "Ge", "Ge"], "cartesian_positions_angstrom": [[-1.993, 3.899, -16.422], [-5.802, 6.601, -16.296], [1.509, 6.78, -15.671], [-1.689, 6.388, -15.664], [-2.212, 9.53, -15.38], [2.015, 3.654, -15.312], [-3.777, 5.171, -14.827], [-0.24, 2.643, -14.811], [-0.328, 8.018, -14.126], [-3.541, 7.704, -14.123], [3.368, 5.486, -14.101], [0.142, 5.174, -14.05], [-5.827, 6.595, -13.481], [1.604, 6.738, -12.822], [-1.8, 6.509, -12.772], [-3.808, 9.472, -11.728], [0.035, 4.041, -11.554], [-3.841, 4.084, -11.504], [-5.672, 8.114, -11.461], [-1.867, 8.174, -11.143], [-1.916, 2.873, -11.113], [-5.714, 6.738, -9.582], [0.017, 5.39, -9.615], [-3.798, 10.768, -9.626], [-3.827, 5.384, -9.553], [1.93, 6.712, -9.404], [-1.917, 6.706, -9.381], [-5.721, 8.078, -7.644], [-3.803, 9.426, -7.689], [-1.892, 2.701, -7.536], [-1.899, 8.086, -7.527], [0.006, 4.047, -7.66], [-3.809, 4.039, -7.624], [-1.901, 6.714, -5.676], [-5.717, 6.738, -5.738], [-1.899, 1.326, -5.683], [-3.817, 5.384, -5.712], [-7.614, 5.369, -5.738], [0.007, 5.368, -5.726], [-3.81, 4.041, -3.81], [-3.81, 9.429, -3.81], [0.0, 4.041, -3.81], [-1.905, 8.082, -3.81], [-5.715, 8.082, -3.81], [-1.905, 2.694, -3.81], [-1.905, 6.735, -1.905], [-5.715, 6.735, -1.905], [-1.905, 1.347, -1.905], [-3.81, 5.388, -1.905], [-3.81, 10.776, -1.905], [0.0, 5.388, -1.905], [-3.81, 4.041, 0.0], [-3.81, 9.429, 0.0], [0.0, 4.041, 0.0], [-1.905, 8.082, 0.0], [-5.715, 8.082, 0.0], [-1.905, 2.694, 0.0], [-1.905, 6.735, 1.905], [-5.715, 6.735, 1.905], [-1.905, 1.347, 1.905], [-3.81, 5.388, 1.905], [-7.62, 5.388, 1.905], [0.0, 5.388, 1.905], [-3.81, 4.041, 3.81], [-3.81, 9.429, 3.81], [0.0, 4.041, 3.81], [-1.905, 8.082, 3.81], [-5.715, 8.082, 3.81], [-1.905, 2.694, 3.81], [-1.915, 6.74, 5.728], [-5.699, 6.722, 5.665], [-1.897, 1.372, 5.767], [-3.792, 5.367, 5.727], [-7.621, 5.411, 5.684], [-0.004, 5.406, 5.724], [-3.825, 3.96, 7.586], [-3.792, 9.456, 7.565], [0.027, 4.066, 7.64], [-5.686, 8.14, 7.5], [-1.883, 2.71, 7.73], [-1.93, 7.988, 7.743], [3.752, 5.562, 9.349], [-5.633, 6.657, 9.288], [-3.675, 5.329, 9.432], [-0.026, 5.474, 9.53], [-1.915, 6.726, 9.663], [1.888, 6.882, 9.789], [-3.765, 9.519, 11.124], [-5.518, 8.007, 11.077], [0.153, 3.893, 11.339], [-3.884, 3.86, 11.355], [-1.928, 2.537, 12.31], [-5.825, 4.701, 12.615], [1.261, 5.318, 13.19], [-5.347, 7.218, 13.36], [-2.494, 7.764, 13.43], [-1.576, 4.707, 13.533], [-0.144, 0.943, 13.781], [-3.872, 3.544, 14.1], [-4.359, 9.214, 14.931], [-0.435, 6.484, 14.951], [0.313, 3.329, 14.994], [-3.613, 6.025, 15.032], [-1.952, 2.187, 15.694], [-5.901, 4.91, 15.628], [-1.654, 4.655, 16.416], [-5.481, 7.34, 16.43], [-2.36, 7.869, 16.359], [1.459, 5.183, 16.42], [-3.927, 3.571, 17.098], [-0.103, 0.872, 17.166], [-3.61, 6.049, 17.862], [0.208, 3.369, 17.846], [-0.42, 6.48, 17.849], [-4.228, 9.15, 17.852], [-5.812, 4.907, 18.555], [-2.025, 2.238, 18.536], [-2.334, 7.813, 19.346], [1.446, 5.137, 19.341], [-5.511, 7.403, 19.345], [-1.654, 4.715, 19.345], [-3.897, 3.531, 20.179], [-0.132, 0.917, 20.155], [-3.552, 6.008, 20.82], [0.211, 3.406, 20.905], [-4.286, 9.215, 20.819], [-0.432, 6.433, 20.914]]}}], "notes_on_the_results": {"notes": ["in cell 1 the two interfaces together are rich in the semiconductor's anions, as the search could choose among a face's endings and add atoms; a real contact with fewer to draw on could have another barrier", "the search could add or remove atoms at the chemical potentials given, as if from a reservoir, and the interface energy includes what that gained; had the two crystals been their only source, with pure elements left over, the same cells would give 1.69 J/m², or less if those elements reacted in turn", "the calculated gap is 0.2 to 0.4 eV narrower than the measured one"]}, "run_times": ["structure search with the learned potential PET-MAD (127 atoms): 547 s on 16 vCPUs (Intel Xeon).", "r²SCAN relaxation in our DFT code (127 atoms): 142 s on 16 vCPUs (AMD EPYC).", "r²SCAN single point in our DFT code (127 atoms): 766 s on 16 vCPUs (AMD EPYC)."]}